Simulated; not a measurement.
{"formula": "C8H16CuF6N4O4V", "space_group": "P2/c", "property": "band gap", "method": {"name": "HSE06, without phonons or spin–orbit coupling", "program": "dft", "known_error": "In our tests on 44 magnetic insulators of 3d metals, HSE06 missed the measured gap, mostly an edge of absorption, by 0.7 eV on average, and was usually too wide."}, "notes": ["Excitations within a partly filled d shell can absorb light far below this gap.", "Coordinates of k are in the reciprocal axes of the conventional cell.", "The remaining notes are on the crystal's structure and ground state.", "r²SCAN+rVV10 can choose the wrong magnetic order, or give one to a crystal that really has none."], "caution": "The crystal's structure or ground state is in some doubt; see the notes after the results.", "structure": {"cell": {"a": 8.31, "b": 9.718, "c": 9.62, "beta": 91.9}, "sites": [["N", "4g", 0.0016, 0.1007, 0.1016], ["N", "4g", 0.0036, 0.3974, 0.1002], ["H", "4g", 0.1626, 0.2955, 0.5305], ["H", "4g", 0.1694, 0.4773, 0.7081], ["H", "4g", 0.1851, 0.0084, 0.8116], ["H", "4g", 0.1877, 0.19, 0.9941], ["H", "4g", 0.371, 0.0689, 0.666], ["H", "4g", 0.3717, 0.3512, 0.9502], ["H", "4g", 0.3766, 0.1671, 0.545], ["H", "4g", 0.3803, 0.4709, 0.8478], ["Cu", "2e", 0, 0.2503, 0.25], ["V", "2f", 0.5, 0.2344, 0.25], ["C", "4g", 0.0893, 0.3865, 0.5152], ["C", "4g", 0.0931, 0.4891, 0.6155], ["C", "4g", 0.1014, 0.0047, 0.8952], ["C", "4g", 0.1029, 0.1058, 0.9968], ["O", "4g", 0.3024, 0.131, 0.6115], ["O", "4g", 0.3041, 0.4117, 0.8936], ["F", "2f", 0.5, 0.0423, 0.25], ["F", "2f", 0.5, 0.425, 0.25], ["F", "4g", 0.2786, 0.2359, 0.266], ["F", "4g", 0.4679, 0.2304, 0.0614]], "relaxed_in": "r²SCAN+rVV10", "starting_structure": "a measured one from the Crystallography Open Database"}, "values": {"band_gap_eV": 3.29, "gap_type": "indirect, but nearly direct", "valence_top_at": "Γ", "conduction_bottom_at": "zone-boundary point k = (0.5, 0, −0.5)", "least_direct_gap_eV": 3.31, "least_direct_gap_at": "Γ", "sizes_of_the_largest_moments_within_atomic_spheres_μB": {"V": 0.78, "Cu": 0.73}}, "ground_state": {"method": "r²SCAN+rVV10", "program": "dft", "energy_above_hull_meV_per_atom": 207, "band_gap_eV": 0.94, "magnetic_order": "antiferromagnetic", "kind_of_order_is_decided_in_this_method": false}, "notes_on_the_results": {"notes": ["The remaining notes are on the crystal's structure and ground state.", "The crystal's relaxation began in space group P4/nbm with 80 atoms in the primitive cell, and didn't keep that symmetry.", "The magnetic order is undecided, since the lowest states are too close to rank with confidence."]}, "run_times": {"this_property": ["HSE06 single point with band energies (80 atoms, 12 k-points, bands at 6 k-points, spin-polarised): 2.7 min on 32 vCPUs (AMD EPYC)."]}}